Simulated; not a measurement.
{"formula": "FrMgCoF6", "space_group": "Imma", "property": "orbital make-up of the electronic states", "method": {"name": "r²SCAN+U (U = 2.3 eV on Co), with Löwdin's projections of the states", "program": "our DFT code", "known_error": "In our tests on eleven compounds of Cr to Ni, VASP's U, which acts on other orbitals than our DFT code's, gave the d states 1 to 9 points more of the valence edge, in one made the lowest empty state another band's, and moved the d states' centre up by up to 0.4 eV and the anion's p down by up to 0.6 in the five where those were compared, while another choice of orbitals often changes a share by 10 to 60% of itself."}, "notes": ["Our DFT code projects the states on free atoms' orbitals, made orthogonal by Löwdin's method, and our own script averages over energy, so counts and shares are approximate.", "A shell's centre is the mean energy of the middle 80% of its filled states, over all its element's atoms, and its marks are the means around their 10% and 90% points. Its count includes its share of the bonds, so a formally empty shell has one too.", "What a shell has below the lowest energy that is counted, as in the 2s bands of N, O and F, is left out, so its count can be short.", "Energies are from the valence-band top, and states are counted down to −12 eV. A shell may have gaps between its marks, so its centre is a mean and needn't be a level. Weight in a distant band can pull a mark far out, and the centre too.", "The U lowers the filled states of the shell that it acts on and raises the empty ones, so these figures depend on its size.", "The shares of the highest filled and the lowest empty state are means over any states that are degenerate with them. Those within 0.3 eV can differ, since a flatter band nearby can outweigh that state.", "The rest of the states lies in shells that aren't named, such as most elements' outer s, or in no orbital, as between the atoms. Most metals' empty p shells aren't projected on, so their neighbours' counts and shares take in part of that weight.", "The values leave out spin–orbit coupling.", "The remaining notes are on the crystal's structure and ground state.", "Nearly all the compounds of Fr from which the hull is built are copies of like elements' compounds, so a missing competing phase is likelier than usual.", "In our tests on five chlorides and bromides, the gap in r²SCAN with a U was up to 1.5 eV too narrow. We have tested no fluoride, whose gap may be several eV too narrow.", "r²SCAN+U can choose the wrong magnetic order, or give one to a crystal that really has none."], "caution": "The crystal's structure or ground state is in some doubt; see the notes after the results.", "values": {"filled_shells": {"Co 3d": {"electrons_per_atom": 6.6, "centre_eV": -4.28, "lower_mark_eV": -6.4, "upper_mark_eV": -0.4}, "F 2p": {"electrons_per_atom": 5.8, "centre_eV": -1.89, "lower_mark_eV": -4.0, "upper_mark_eV": -0.5}}, "shares_within_0.3_eV_of_the_valence_band_top_percent": {"F 2p": 63, "Co 3d": 35, "the rest": 2}, "shares_within_0.3_eV_of_the_conduction_band_bottom_percent": {"Co 3d": 87, "F 2p": 12, "the rest": 1}, "shares_of_the_highest_filled_state_percent": {"Co 3d": 51, "F 2p": 47, "the rest": 2}, "shares_of_the_lowest_empty_state_percent": {"Co 3d": 84, "F 2p": 15, "the rest": 1}}, "structure": {"cell": {"a": 7.357, "b": 7.284, "c": 10.258}, "sites": [["Fr", "4e", 0, 0.25, 0.6311], ["Mg", "4a", 0, 0, 0], ["Co", "4c", 0.25, 0.25, 0.25], ["F", "4e", 0, 0.25, 0.3162], ["F", "4e", 0, 0.25, 0.9347], ["F", "16j", 0.1949, 0.0617, 0.1293]], "relaxed_in": "r²SCAN+U (U = 2.3 eV on Co)", "starting_structure": "a guess, made by putting other elements into another crystal's structure, with its cell estimated from like compounds, by learned potentials and a fit to DFT's volumes"}, "ground_state": {"method": "r²SCAN+U", "program": "our DFT code", "energy_above_hull_meV_per_atom": 0, "magnetic_order": "antiferromagnetic"}, "notes_on_the_results": {"notes": ["The remaining notes are on the crystal's structure and ground state.", "The electrons with a U may settle in several states, and this is the lowest that a search found in this cell."]}, "run_times": {"this_property": ["Our DFT code, r²SCAN+U single point with density of states (18 atoms, 5×5×5 k-mesh, 11×11×11 k-mesh for the density of states, spin-polarised): 75 s on 16 vCPUs (AMD EPYC)."]}}